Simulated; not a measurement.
{"formula": "Mn3O2F4", "space_group": "P2_1/c", "property": "electric field gradients and quadrupole couplings", "method": {"name": "r²SCAN+U (U = 1.7 eV on Mn)", "program": "dft", "known_error": "In our tests on 74 crystals, none a known magnet or with a U, 83 quadrupole couplings lay typically 10% from the measured ones, but small ones can be far off, and in four salts with nearly degenerate d orbitals Fe's Mössbauer splittings were mostly 1.6 to 3 times too large."}, "notes": ["The gradients are for atoms at rest. Vzz is the tensor's principal value of largest size. A coupling is the size of eQVzz/h, for the isotope's tabulated quadrupole moment Q (Stone, IAEA, INDC(NDS)-0833, 2021). A site's number counts its element's sites in the structure's order.", "The gradients are those of the magnetic state, whose order, uneven filling of the orbitals or slight distortion can give a site a gradient or an asymmetry that the structure's symmetry forbids. Where it makes a site's atoms differ, the largest is given. An NQR line leaves out the hyperfine field of that order, which would split it.", "The remaining notes are on the crystal's structure and ground state.", "r²SCAN+U can choose the wrong magnetic order, or give one to a crystal that really has none."], "caution": "Some of these results are doubtful; see the notes after them.", "values": {"sites": {"Mn1": {"Vzz_1e21_V_per_m2": 3.86, "asymmetry": 0.62, "Vzz_axis": "at 84° to its shortest bond (to O)", "isotope": "55Mn", "quadrupole_coupling_size_MHz": 30.8, "highest_NQR_line_MHz": 8.66}, "Mn2": {"Vzz_1e21_V_per_m2": 1.94, "asymmetry": 0.18, "Vzz_axis": "at 74° to its shortest bond (to O)", "isotope": "55Mn", "quadrupole_coupling_size_MHz": 15.5, "highest_NQR_line_MHz": 4.62}, "O": {"Vzz_1e21_V_per_m2": -10.5, "asymmetry": 0.28, "isotope": "17O", "quadrupole_coupling_size_MHz": 6.53, "highest_NQR_line_MHz": 1.93}, "F1": {"Vzz_1e21_V_per_m2": 8.02, "asymmetry": 0.81}, "F2": {"Vzz_1e21_V_per_m2": -7.81, "asymmetry": 0.72}}}, "structure": {"cell": {"a": 4.712, "b": 4.585, "c": 10.596, "beta": 114.76}, "sites": [["Mn", "2a", 0, 0, 0], ["Mn", "4e", 0.3606, 0.0216, 0.3248], ["O", "4e", 0.361, 0.6737, 0.6677], ["F", "4e", 0.0546, 0.7353, 0.3359], ["F", "4e", 0.3066, 0.1979, 0.486]], "relaxed_in": "r²SCAN+U (U = 1.7 eV on Mn)", "starting_structure": "a calculated one from the Materials Project"}, "ground_state": {"method": "r²SCAN+U", "program": "dft", "energy_above_hull_meV_per_atom": 34, "magnetic_order": "ferromagnetic", "kind_of_order_is_decided_in_this_method": false}, "notes_on_the_results": {"notes": ["By Löwdin's projections, Mn1's d orbitals hold 5.10 electrons, and dxy + dx²−y² − (dxz + dyz)/2 − dz² is −0.04, with z along the axis of Vzz; Mn2's d orbitals hold 4.99 electrons, and dxy + dx²−y² − (dxz + dyz)/2 − dz² is −0.23, with z along the axis of Vzz. These counts move charge from anions to cations, so they compare only between sites with like neighbours, and to about 0.03 electron. A positive imbalance makes Vzz more positive, but uneven p orbitals, which aren't counted, often outweigh it.", "At O, F1 and F2, a coarser mesh of k-points may change the gradient by up to a quarter, or by 0.04 × 10²¹ V/m² where it is small.", "Where the asymmetry is near 1, Vzz's sign and axis say little.", "The remaining notes are on the crystal's structure and ground state.", "The crystal's relaxation began in space group P-1 with 18 atoms in the primitive cell, and ended within 0.03 Å of the higher symmetry of space group P2_1/c.", "The electrons with a U may settle in several states, and this is the lowest that a search found in this cell.", "The crystal comes out as a metal with its U, which suits insulators: a U favours moments, and an order of charges or orbitals that would open a gap can be missed."]}, "run_times": {"this_property": ["r²SCAN+U single point with electric field gradients, 2 runs (18 atoms, spin-polarised): 58 s (448 k-points) and 1.9 min (900 k-points) on 16 vCPUs (AMD EPYC).", "r²SCAN+U single point (18 atoms, 448 k-points, spin-polarised): 73 s on 16 vCPUs (AMD EPYC).", "Together these used 65 vCPU-minutes."]}}